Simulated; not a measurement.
{"material": "amorphous SiO₂/largely crystalline HfO₂ with an oxide layer of 50% Li and 50% Ti", "family": "dipole layers between amorphous silica and largely crystalline hafnia", "design": {"dopant": "Li", "codopant": "Ti", "share": 50}, "added_cations_1e14_per_cm2": {"Li": 3.63, "Ti": 3.63}, "method": "Learned potentials made this structure. NEP89 quenched the two films, and PET-MAD relaxed them, and then, with every mass set to 25 u, melted the middle of the stack at 5000 K, held it at 3200 K for 4.5 ps, cooled it to 1400 K in 9 ps and then to 100 K, and relaxed it. r²SCAN at 500 eV (PAW, Γ point, dipole correction) then relaxed it for up to 12 steps, towards 0.12 eV/Å. Atoms tagged 0 stayed where the potentials put them, and those tagged 2 moved as one body. The undoped stacks' and crystalline oxides' values were calculated beforehand in the DFT code, with the same PAW files. A threshold shift is the vacuum step of a blank, which is the same stack with a layer of HfO₂, less this stack's.", "check_against_measurements": "This method missed its check: for six elements, differences between mean shifts were 0.32 V off, where 0.25 was allowed and predicting no change gives 0.44. That supports a large change's direction, and not its size. The other quantities are unchecked. No measured shift was compared for Li. Measured with Ti alone, in other stacks: about +0.25 V for 1 nm of its oxide (Maeng et al., Applied Physics Letters 96, 082905, 2010).", "limits": "There is no silicon channel, gate metal or fixed charge, and the layer was put at the interface by hand. The potentials have no explicit long-range electrostatics. PET-MAD's energies favour large dipoles more than r²SCAN's do, so it probably exaggerates differences between layers. The slab's free faces can set its gap. The melt's height is fixed by an assumed volume for each oxide, which the added thickness mostly repeats.", "note": "This is one small glass. Its step scatters from glass to glass by 0.6 to 1.2 V, depending on the layer, so only the mean of many is a prediction. A state's shares are as the DFT code divides it among the atoms, and another division would give other shares.", "zero_of_the_shifts": "The blank only adds HfO₂ to HfO₂, which should shift nothing, yet its vacuum step lies 0.26 ± 0.05 V from that of the stack with no layer, for an unknown cause. So the zero of these shifts is unsure by about that much, and those from the blank were mostly more negative than the measured ones.", "threshold_shift_of_all_cells_V": {"mean": -0.652, "standard_error": 0.075, "cells": 128, "mean_from_the_stack_with_no_layer": -0.387}, "r2SCAN": {"vacuum_step_hafnia_less_silica_eV": -0.993, "slab_gap_eV": 3.4, "highest_filled_state_shares": {"Si": 0.0, "O": 0.95, "Hf": 0.04, "Li": 0.0, "Ti": 0.0}, "lowest_empty_state_shares": {"Si": 0.0, "O": 0.21, "Hf": 0.05, "Li": 0.0, "Ti": 0.73}, "threshold_shift_V": -0.623, "largest_force_left_eV_per_angstrom": 0.118, "dopants": {"Li": {"effective_coordination_number": 2.87, "oxygen_bond_angstrom": 1.907, "share_of_its_oxygens_on_Si": 0.36, "share_of_its_oxygens_on_Hf": 0.82}, "Ti": {"effective_coordination_number": 4.35, "oxygen_bond_angstrom": 1.861, "share_of_its_oxygens_on_Si": 0.22, "share_of_its_oxygens_on_Hf": 0.83}}, "Si_O_Si_bridges": 42, "oxygens_on_one_Si": 12, "O_O_bonds": 0}, "structure_from_the_learned_potentials": {"cell_angstrom": [10.5, 10.5, 28.0], "elements": "Si O Si O O O O O O Si O O O O Si Si O Si O Si O O O O Si O Si Si O O Si O O Si Si Si O O O Si O Si O O O Si Si Si Si O O O O O O O O O O O Si Si O O Si O O Si O O O O Hf O O O O O O O O O O O Hf Hf Hf O Hf O O O O O Hf Hf O O Hf O Hf O O O Hf O O O O Hf Hf O O Hf O O O O Hf Hf O O Hf Hf O O Hf O O Hf O O O Hf Hf O O O Hf O Hf O Hf O Li Li Ti O O Ti Li O O O Li Ti O O O Ti O O", "tags": "111010101100101011100001100001100000100110101101111001101110001000011100111121222112111212221112212122221211222122212111211211122111122112212222111111111111111111", "positions_angstrom": [[5.842, 9.886, 13.845], [6.982, 7.652, 11.525], [1.823, 9.915, 10.76], [9.895, 1.526, 6.064], [6.176, 9.966, 12.225], [2.95, 8.216, 5.342], [9.741, 7.323, 14.125], [3.954, 6.67, 8.767], [7.928, 5.177, 12.025], [9.716, 0.949, 15.281], [7.539, 0.433, 5.295], [5.524, 9.154, 5.267], [1.044, 9.28, 12.078], [8.316, 4.594, 7.707], [6.495, 9.103, 10.89], [4.426, 3.384, 8.59], [2.719, 4.405, 11.874], [7.233, 4.53, 8.868], [1.746, 2.75, 10.202], [0.412, 2.685, 6.607], [1.203, 8.597, 7.253], [1.874, 0.763, 8.231], [1.94, 2.366, 6.19], [6.939, 5.919, 9.652], [6.732, 6.079, 11.247], [10.326, 4.081, 6.042], [7.068, 9.426, 5.737], [8.041, 10.284, 8.337], [0.317, 2.795, 8.236], [5.196, 8.728, 10.008], [1.421, 3.339, 11.652], [9.375, 7.399, 7.287], [2.1, 6.208, 6.836], [9.219, 7.242, 5.67], [4.06, 9.236, 5.996], [2.875, 1.327, 7.041], [9.117, 10.085, 14.711], [3.12, 4.274, 8.261], [8.546, 5.795, 5.345], [9.017, 4.516, 10.944], [4.355, 9.239, 14.133], [1.636, 7.568, 6.063], [2.89, 0.302, 11.572], [5.764, 4.244, 8.236], [8.02, 3.598, 10.008], [4.346, 4.08, 11.574], [8.265, 1.59, 6.172], [3.993, 8.312, 9.028], [0.343, 6.644, 10.245], [4.525, 3.23, 10.207], [7.546, 9.908, 9.871], [0.289, 7.352, 5.137], [3.415, 0.221, 5.998], [9.564, 5.696, 10.009], [2.613, 8.882, 9.74], [9.588, 9.929, 8.001], [4.887, 3.18, 12.789], [5.997, 0.962, 14.391], [9.772, 0.789, 16.957], [7.849, 1.303, 7.751], [10.303, 8.498, 8.051], [2.657, 5.803, 8.311], [1.528, 5.949, 9.421], [7.112, 9.356, 7.369], [8.732, 4.411, 6.164], [4.313, 8.902, 7.548], [8.168, 8.371, 5.136], [1.021, 1.689, 9.24], [0.597, 0.425, 10.196], [10.478, 8.081, 9.594], [4.19, 2.051, 7.687], [7.878, 3.098, 5.671], [3.186, 8.064, 15.238], [9.73, 5.545, 17.272], [2.244, 5.787, 17.117], [1.475, 2.29, 12.809], [0.77, 4.294, 22.863], [5.968, 5.118, 17.543], [4.272, 4.294, 22.864], [0.771, 9.543, 22.864], [9.523, 1.884, 20.854], [4.306, 0.64, 19.177], [3.25, 3.826, 15.018], [7.771, 9.542, 22.863], [8.594, 8.302, 15.354], [4.12, 4.703, 16.678], [6.092, 6.897, 18.666], [4.273, 9.542, 22.864], [2.458, 7.181, 18.681], [6.022, 9.86, 21.044], [6.02, 1.886, 20.854], [9.523, 9.859, 21.043], [9.76, 8.574, 16.984], [7.593, 4.466, 15.4], [1.933, 0.393, 13.385], [2.521, 8.392, 22.434], [4.268, 7.102, 22.801], [4.402, 6.534, 15.743], [9.522, 3.143, 22.436], [3.139, 3.455, 17.92], [4.272, 5.727, 21.334], [7.774, 4.293, 22.864], [7.774, 7.101, 22.804], [4.273, 1.852, 22.811], [9.246, 7.432, 18.67], [2.521, 4.611, 21.045], [6.772, 8.728, 14.564], [2.189, 6.8, 14.035], [9.522, 4.607, 21.041], [6.022, 3.142, 22.437], [9.522, 8.391, 22.435], [7.866, 0.638, 19.275], [0.772, 7.101, 22.808], [4.273, 0.48, 21.338], [2.516, 7.138, 20.85], [4.181, 6.147, 19.16], [0.772, 1.852, 22.81], [0.7, 1.221, 14.852], [7.052, 2.044, 16.035], [0.852, 9.803, 17.544], [2.524, 1.89, 20.856], [3.342, 1.143, 14.541], [9.376, 1.837, 18.692], [2.522, 3.144, 22.439], [0.706, 0.622, 19.189], [0.717, 8.372, 18.993], [2.619, 1.764, 18.715], [6.023, 4.61, 21.046], [6.023, 7.135, 20.852], [6.106, 10.134, 18.651], [7.559, 6.983, 16.722], [2.229, 0.735, 17.121], [8.088, 3.034, 17.627], [7.773, 0.477, 21.337], [0.771, 5.729, 21.334], [6.617, 0.395, 16.952], [0.521, 3.095, 18.35], [7.772, 1.851, 22.806], [0.773, 0.48, 21.337], [7.571, 8.498, 18.945], [7.774, 5.726, 21.335], [9.525, 7.135, 20.852], [6.022, 8.392, 22.434], [2.523, 9.863, 21.047], [2.634, 5.056, 13.753], [8.583, 3.922, 13.934], [4.465, 2.478, 14.407], [7.897, 5.896, 19.183], [0.894, 5.856, 19.248], [0.799, 4.795, 17.795], [6.107, 7.045, 15.379], [5.341, 3.029, 16.0], [0.677, 6.723, 11.795], [10.317, 3.871, 11.69], [2.114, 2.031, 15.736], [7.807, 4.978, 17.021], [1.532, 9.165, 14.556], [5.069, 8.516, 18.148], [8.705, 2.148, 14.879], [0.804, 7.777, 13.316], [5.25, 5.466, 11.618], [2.452, 8.509, 17.113]]}, "structure_after_r2SCAN": {"cell_angstrom": [10.5, 10.5, 28.0], "elements": "Si O Si O O O O O O Si O O O O Si Si O Si O Si O O O O Si O Si Si O O Si O O Si Si Si O O O Si O Si O O O Si Si Si Si O O O O O O O O O O O Si Si O O Si O O Si O O O O Hf O O O O O O O O O O O Hf Hf Hf O Hf O O O O O Hf Hf O O Hf O Hf O O O Hf O O O O Hf Hf O O Hf O O O O Hf Hf O O Hf Hf O O Hf O O Hf O O O Hf Hf O O O Hf O Hf O Hf O Li Li Ti O O Ti Li O O O Li Ti O O O Ti O O", "tags": "111010101100101011100001100001100000100110101101111001101110001000011100111121222112111212221112212122221211222122212111211211122111122112212222111111111111111111", "positions_angstrom": [[6.183, 9.952, 13.9], [6.942, 7.663, 11.519], [1.874, 9.941, 10.745], [9.895, 1.526, 6.064], [6.319, 10.013, 12.245], [2.95, 8.216, 5.342], [10.092, 7.313, 14.229], [3.954, 6.67, 8.767], [7.865, 5.219, 12.026], [10.144, 0.985, 15.397], [7.539, 0.433, 5.295], [5.524, 9.154, 5.267], [1.183, 9.296, 12.095], [8.316, 4.594, 7.707], [6.516, 9.13, 10.898], [4.426, 3.384, 8.59], [2.718, 4.299, 11.978], [7.236, 4.539, 8.872], [1.644, 2.779, 10.251], [0.412, 2.685, 6.607], [1.203, 8.597, 7.253], [1.874, 0.763, 8.231], [1.94, 2.366, 6.19], [6.938, 5.937, 9.637], [6.685, 6.098, 11.228], [10.326, 4.081, 6.042], [7.068, 9.426, 5.737], [8.041, 10.284, 8.337], [0.317, 2.795, 8.236], [5.196, 8.779, 10.022], [1.357, 3.307, 11.729], [9.375, 7.399, 7.287], [2.1, 6.208, 6.836], [9.219, 7.242, 5.67], [4.06, 9.236, 5.996], [2.875, 1.327, 7.041], [9.546, 10.142, 14.793], [3.12, 4.274, 8.261], [8.546, 5.795, 5.345], [8.98, 4.546, 11.003], [4.751, 9.239, 14.287], [1.636, 7.568, 6.063], [2.964, 0.376, 11.483], [5.764, 4.244, 8.236], [8.023, 3.624, 10.026], [4.338, 4.078, 11.566], [8.265, 1.59, 6.172], [4.011, 8.316, 9.032], [0.376, 6.653, 10.263], [4.487, 3.215, 10.206], [7.562, 9.914, 9.867], [0.289, 7.352, 5.137], [3.415, 0.221, 5.998], [9.583, 5.712, 10.09], [2.627, 8.879, 9.732], [9.588, 9.929, 8.001], [5.033, 3.238, 12.748], [6.358, 1.036, 14.417], [10.162, 0.87, 17.067], [7.849, 1.303, 7.751], [10.303, 8.498, 8.051], [2.657, 5.803, 8.311], [1.517, 5.931, 9.405], [7.112, 9.356, 7.369], [8.732, 4.411, 6.164], [4.313, 8.902, 7.548], [8.168, 8.371, 5.136], [1.012, 1.689, 9.247], [0.613, 0.411, 10.194], [10.484, 8.078, 9.595], [4.19, 2.051, 7.687], [7.878, 3.098, 5.671], [3.498, 8.047, 15.24], [10.109, 5.75, 17.281], [2.66, 5.771, 17.222], [1.333, 2.203, 12.849], [1.218, 4.458, 22.929], [6.398, 5.223, 17.58], [4.719, 4.458, 22.929], [1.219, 9.707, 22.929], [9.971, 2.049, 20.92], [4.766, 0.725, 19.27], [3.564, 3.749, 15.135], [8.219, 9.706, 22.928], [8.991, 8.366, 15.438], [4.573, 4.718, 16.693], [6.538, 7.04, 18.696], [4.72, 9.707, 22.929], [2.869, 7.27, 18.732], [6.47, 10.024, 21.109], [6.468, 2.051, 20.92], [9.97, 10.024, 21.108], [10.194, 8.67, 17.053], [8.102, 4.512, 15.444], [2.134, 0.405, 13.364], [2.968, 8.556, 22.5], [4.716, 7.267, 22.867], [4.751, 6.553, 15.748], [9.97, 3.307, 22.502], [3.859, 3.481, 18.082], [4.72, 5.892, 21.399], [8.222, 4.457, 22.93], [8.222, 7.265, 22.87], [4.721, 2.017, 22.876], [9.704, 7.584, 18.766], [2.969, 4.776, 21.111], [7.208, 8.867, 14.585], [2.486, 6.757, 14.031], [9.97, 4.771, 21.107], [6.47, 3.306, 22.503], [9.97, 8.556, 22.5], [8.318, 0.797, 19.338], [1.22, 7.265, 22.873], [4.721, 0.645, 21.404], [2.964, 7.302, 20.916], [4.622, 6.346, 19.222], [1.22, 2.016, 22.875], [1.171, 1.145, 15.074], [7.498, 2.212, 16.046], [1.292, 9.936, 17.611], [2.971, 2.054, 20.921], [3.675, 1.174, 14.337], [9.819, 1.974, 18.763], [2.97, 3.308, 22.504], [1.141, 0.785, 19.247], [1.19, 8.549, 19.08], [3.122, 1.867, 18.794], [6.471, 4.774, 21.111], [6.47, 7.3, 20.917], [6.569, 10.272, 18.705], [7.898, 7.116, 16.761], [2.75, 0.796, 17.215], [8.544, 3.173, 17.673], [8.221, 0.642, 21.402], [1.219, 5.894, 21.4], [7.021, 0.626, 17.032], [1.013, 3.236, 18.341], [8.22, 2.015, 22.871], [1.221, 0.644, 21.403], [8.031, 8.647, 19.014], [8.222, 5.891, 21.4], [9.973, 7.299, 20.918], [6.47, 8.557, 22.499], [2.971, 10.028, 21.112], [2.866, 4.974, 13.878], [9.178, 3.906, 14.02], [4.828, 2.495, 14.375], [8.347, 6.049, 19.24], [1.248, 6.03, 19.297], [1.131, 4.949, 17.837], [6.395, 7.353, 15.523], [5.808, 3.201, 15.871], [0.817, 6.735, 11.789], [10.259, 3.904, 11.823], [2.605, 2.007, 15.774], [8.222, 5.1, 17.056], [1.896, 9.149, 14.482], [5.59, 8.66, 18.082], [9.189, 2.202, 14.935], [1.099, 7.746, 13.322], [5.178, 5.503, 11.55], [2.816, 8.525, 17.113]]}, "run_times": ["melt and quench of 2 cells with the learned potential PET-MAD, 64 runs (162 atoms): 2,114 to 5,623 s each on 4 vCPUs (AMD EPYC, Intel Xeon).", "r²SCAN relaxation, 128 runs (162 atoms): 72 to 1,006 s each on 16 vCPUs (AMD EPYC, Intel Xeon).", "HSE06 single point, 4 runs (162 atoms): 407 to 1,090 s each on 16 vCPUs (AMD EPYC, Intel Xeon)."]}